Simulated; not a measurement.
{"formula": "TiTaC2", "space_group": "P4/mmm", "property": "core-level binding energy in X-ray photoemission", "of": {"line": "Ti 2p3/2"}, "method": {"name": "HSE06 without the valence electrons' spin–orbit coupling, with a core electron lifted to the Fermi level on one atom in a supercell of 32 atoms, and the valence electrons relaxed (ΔSCF)", "program": "dft", "known_error": "In our tests without moments, this calculation in HSE06 missed 25 measured lines of B to Ti by 0.45 eV on average, mostly on the low side."}, "notes": ["The energies are the calculation's own, with no measured line to set their scale. In the supercell, the DFT code's search for a lower state of the electrons was off. Satellites, vibrations and surfaces are left out."], "values": {"binding_energy_from_the_fermi_level_eV": 454.17, "counted_from": "the Fermi level"}, "structure": {"cell": {"a": 3.115, "c": 4.391}, "sites": [["Ti", "1a", 0, 0, 0], ["Ta", "1d", 0.5, 0.5, 0.5], ["C", "1b", 0, 0, 0.5], ["C", "1c", 0.5, 0.5, 0]], "relaxed_in": "r²SCAN", "starting_structure": "an ordered model of a disordered alloy, made by putting other elements into a structure from the Materials Project or the Crystallography Open Database and relaxing it with the learned potential PET-OMat"}, "ground_state": {"method": "r²SCAN", "program": "dft", "energy_above_hull_meV_per_atom": 0, "magnetic_order": "none"}, "repeats": [{"of": "a core-hole calculation", "report": ["It gave no result. It was stopped before it finished."]}], "notes_on_the_results": {"notes": ["The same calculation in plain r²SCAN gives 456.96 eV. Part of that difference is the core's own, and alike in all of the element's crystals."]}, "run_times": {"this_property": ["HSE06 single point (4 atoms, 512 k-points): 26 s on 16 vCPUs (AMD EPYC).", "HSE06 ΔSCF core-level binding energy from a ground state and a spin-polarised core-hole run (32 atoms, 4×4×4 k-mesh): 11 min on 16 vCPUs (AMD EPYC).", "r²SCAN single point (4 atoms, 512 k-points): 5 s on 4 vCPUs (AMD EPYC).", "r²SCAN ΔSCF core-level binding energy from a ground state and a spin-polarised core-hole run (32 atoms, 4×4×4 k-mesh): 27 s on 16 vCPUs (AMD EPYC).", "Together these used 3.2 vCPU-hours."]}}